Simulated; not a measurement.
{"material": "amorphous Ge₁₉Si₈Te₆₆Se₇", "family": "selector and phase-change alloys", "design": {"base": "Te", "second": "Ge", "second_percent": 19, "third": "Se", "third_percent": 7, "fourth": "Si", "fourth_percent": 8}, "nominal_atomic_percent": {"Ge": 19.0, "Se": 7.0, "Si": 8.0, "Te": 66.0}, "method": "One cell of this glass, which learned potentials quenched from the melt and DFT then relaxed. One cell's values scatter about the glass's. The melts were cooled under a load, which was chosen to bring six trial glasses near their measured densities. So fast a quench leaves more disorder than a real glass has, and the composition may really crystallise or unmix. VASP then calculated the cells in r²SCAN+rVV10 at one k-point, without spin. A cell counts as relaxed if no force is over 0.15 eV/Å. A learned potential proposes how the ions follow a strain or a field, and directions in which it slides are pinned. That can leave one cell's modulus a fifth too high. The moduli are Voigt's averages, an upper bound. Neighbours are counted within 0.4 Å of the sum of their covalent radii but not across four-membered rings, and their means are over the atoms. The mean bond length averages each kind of bond's median. The formation energy is from the elements' crystals and molecules, whose runs had their own cutoff and k-meshes, with no correction. The electrons' responses are plain r²SCAN's. The spectrum is of independent electrons on a finer mesh, with the empty bands raised by HSE06's shift. Tauc's line is fitted where α is 100,000 to 400,000 per cm. The index is at 1550 nm, from that spectrum alone. The index leaves out the defects' absorption, below the Tauc gap or under 0.25 eV in r²SCAN. A nearly gapless cell's index can be a fifth from the others'.", "check_against_measurements": {"summary": "Against measurements on chalcogenide films and glasses, this method's mean error, and its root-mean-square error in a change, were: density 3% low and 4% (32 cases, and 1 with no value); Young's modulus 14% low and 20% (32 cases); index 7% high and 11% (18 cases); dielectric constant κ 4% high and 24% (8 cases, and 2 with no value); Tauc gap 22% low and 29% (27 cases). Over amorphous materials of all sorts, they were 1% high and 2% for 50 bond lengths, and 1% high and 13% for 53 coordination numbers. Between like materials the Tauc gap did no better than predicting no change. There were too few cases to judge dielectric constant κ. No formation energy or thermal conductivity was compared.", "properties": {"density": {"bar": "met", "least_change_taken_as_resolved": "10%"}, "Young's modulus": {"bar": "missed, with an error in a change of 20%, against a bar of 13% and 44% for predicting no change", "least_change_taken_as_resolved": "22%"}, "refractive index": {"bar": "missed, with an error in a change of 11%, against a bar of 3.5% and 22% for predicting no change", "least_change_taken_as_resolved": "13%"}, "mean bond length": {"bar": "missed, with an error in a change of 2.7% among films, against a bar of 2% and 22% for predicting no change", "least_change_taken_as_resolved": "4%"}, "mean coordination number": {"bar": "missed, with an error in a change of 13% (15% among films), against a bar of 10% and 69% for predicting no change", "least_change_taken_as_resolved": "17%"}}, "failed": {"Tauc gap, between like materials": "an error in a change of 29%, against a bar of 9% and 24% for predicting no change"}}, "atoms_in_the_cell": {"Ge": 19, "Se": 7, "Si": 8, "Te": 66}, "density_g_per_cm3": 5.105, "youngs_modulus_gpa": 18.852, "mean_coordination": 2.54, "mean_bond_length_angstrom": 2.635, "formation_energy_ev_per_atom": 0.029, "bulk_modulus_gpa": 13.354, "shear_modulus_gpa": 7.453, "failures": [], "structure_from_the_learned_potential": {"cubic_cell_side_angstrom": 14.957, "positions_angstrom": {"Ge": [[4.403, 2.169, 5.462], [5.515, 13.813, 10.688], [7.359, 9.407, 5.491], [5.19, 5.149, 3.679], [14.214, 0.674, 14.065], [9.812, 14.782, 5.676], [11.045, 7.554, 0.473], [2.18, 11.451, 9.723], [5.516, 6.755, 11.284], [7.532, 12.402, 7.473], [12.656, 13.111, 8.135], [9.764, 1.293, 9.068], [5.767, 9.871, 13.583], [4.962, 10.996, 1.482], [5.902, 10.478, 9.795], [1.803, 4.027, 5.696], [13.579, 9.918, 2.229], [4.634, 4.915, 8.088], [8.976, 11.088, 0.694]], "Se": [[13.171, 2.286, 10.688], [1.739, 1.067, 11.285], [7.521, 12.596, 10.075], [0.177, 4.421, 1.9], [4.087, 3.163, 9.625], [6.122, 6.519, 8.979], [3.227, 3.505, 3.735]], "Si": [[11.343, 1.974, 12.146], [5.961, 2.964, 10.969], [1.721, 4.564, 0.148], [10.73, 7.39, 4.159], [14.057, 6.438, 2.32], [14.553, 0.398, 10.727], [14.3, 9.223, 9.702], [1.075, 2.083, 13.237]], "Te": [[4.782, 9.026, 5.507], [5.767, 0.176, 4.543], [7.848, 0.355, 7.31], [9.837, 1.599, 3.76], [0.404, 10.435, 11.568], [9.998, 6.325, 7.955], [1.538, 9.698, 2.562], [14.93, 14.109, 1.086], [13.737, 13.749, 12.407], [11.785, 9.662, 9.4], [11.247, 12.327, 10.185], [2.761, 2.241, 0.16], [4.104, 11.89, 11.736], [10.147, 12.317, 4.929], [9.83, 0.062, 11.556], [12.062, 7.329, 6.312], [2.229, 1.78, 6.956], [12.032, 1.98, 14.59], [5.803, 4.661, 12.834], [10.089, 4.17, 11.982], [12.817, 10.851, 6.628], [0.113, 14.074, 8.62], [13.535, 3.663, 7.671], [3.295, 7.392, 2.767], [8.28, 0.001, 2.027], [14.084, 7.904, 0.322], [12.095, 5.463, 13.652], [10.81, 3.774, 7.222], [4.331, 11.509, 4.018], [6.692, 8.953, 1.103], [2.484, 6.091, 7.115], [3.77, 14.357, 2.805], [6.131, 3.408, 1.854], [5.69, 0.856, 12.367], [14.022, 6.739, 9.945], [12.057, 0.307, 6.851], [14.233, 3.947, 5.0], [8.062, 3.364, 9.649], [10.423, 13.504, 0.886], [3.097, 7.7, 11.567], [1.058, 13.13, 4.629], [11.655, 5.489, 2.69], [7.453, 11.794, 4.232], [8.209, 7.155, 4.339], [6.224, 4.0, 6.148], [10.902, 9.51, 2.838], [8.621, 4.495, 1.58], [8.383, 6.678, 14.834], [4.377, 14.635, 8.525], [14.63, 7.719, 4.395], [7.468, 12.043, 13.606], [4.724, 12.085, 7.494], [5.751, 13.367, 0.532], [3.353, 6.495, 0.188], [8.22, 9.605, 7.914], [13.11, 0.457, 2.733], [10.724, 9.978, 13.804], [3.287, 8.942, 9.108], [0.465, 9.812, 7.498], [13.389, 12.383, 4.308], [12.106, 7.595, 11.836], [2.644, 10.82, 0.275], [0.247, 0.96, 4.566], [7.344, 8.589, 11.775], [0.672, 4.525, 12.822], [12.829, 11.518, 0.045]]}}, "structure_relaxed_by_dft": {"cubic_cell_side_angstrom": 15.098, "positions_angstrom": {"Ge": [[4.305, 2.217, 5.527], [5.547, 14.024, 10.652], [7.625, 9.479, 5.43], [5.203, 5.32, 4.063], [14.251, 0.561, 14.298], [9.986, 14.715, 5.725], [11.055, 7.514, 0.465], [2.15, 11.562, 9.877], [5.555, 6.816, 11.386], [7.545, 12.389, 7.5], [12.858, 13.276, 8.207], [9.797, 1.586, 8.687], [5.794, 10.049, 13.654], [5.089, 11.339, 1.491], [5.881, 10.618, 9.908], [1.736, 4.166, 5.788], [13.796, 9.798, 2.195], [4.698, 4.914, 8.215], [8.925, 11.207, 0.419]], "Se": [[13.528, 2.366, 10.977], [1.764, 0.859, 11.626], [7.527, 12.696, 10.073], [0.145, 4.411, 1.956], [4.016, 3.22, 9.767], [6.129, 6.611, 9.064], [3.198, 3.671, 3.844]], "Si": [[11.526, 2.002, 12.157], [5.95, 3.006, 11.006], [1.638, 4.558, 0.181], [10.796, 7.422, 4.119], [14.113, 6.414, 2.254], [14.7, 0.337, 10.971], [14.481, 9.317, 9.938], [1.014, 1.969, 13.498]], "Te": [[5.015, 9.313, 5.402], [5.718, 0.306, 4.5], [7.9, 0.058, 7.303], [9.906, 1.486, 3.892], [0.506, 10.486, 11.816], [9.841, 6.813, 8.023], [1.727, 9.698, 2.543], [14.836, 14.081, 1.186], [13.723, 13.817, 12.571], [11.999, 9.795, 9.466], [11.351, 12.439, 10.189], [2.701, 2.24, 0.264], [4.216, 12.047, 11.766], [10.545, 12.349, 4.758], [10.13, 0.21, 11.052], [11.988, 7.462, 6.364], [2.107, 1.859, 7.015], [11.953, 1.76, 14.671], [5.87, 4.685, 12.9], [10.13, 4.116, 12.216], [13.128, 10.979, 6.724], [0.135, 14.248, 8.815], [13.922, 3.626, 7.97], [3.553, 7.478, 2.577], [8.331, 14.981, 2.164], [14.181, 7.887, 0.251], [12.176, 5.419, 13.742], [11.151, 4.022, 7.96], [4.47, 11.854, 4.005], [6.86, 9.329, 1.087], [2.626, 6.163, 7.181], [3.821, 14.559, 2.64], [5.998, 3.796, 2.007], [5.749, 0.886, 12.385], [14.173, 6.819, 10.067], [12.13, 0.35, 7.016], [14.272, 4.31, 5.303], [8.074, 3.482, 9.765], [10.422, 13.559, 0.812], [3.13, 7.773, 11.691], [1.341, 13.752, 5.281], [11.722, 5.451, 2.683], [7.83, 11.881, 4.221], [8.257, 7.201, 4.238], [6.254, 3.783, 6.405], [11.046, 9.523, 2.763], [8.607, 4.575, 1.571], [8.428, 6.736, 14.912], [4.309, 14.73, 8.505], [14.674, 7.822, 4.254], [7.466, 12.27, 13.592], [4.737, 12.145, 7.505], [5.729, 13.716, 0.487], [3.175, 6.529, 0.028], [8.518, 9.588, 7.871], [13.102, 0.302, 2.924], [10.682, 9.906, 13.905], [3.249, 9.057, 9.237], [0.533, 9.839, 7.712], [14.519, 12.038, 4.44], [12.109, 7.469, 11.866], [2.788, 10.869, 0.287], [0.08, 1.168, 4.604], [7.38, 8.661, 11.899], [0.611, 4.409, 12.989], [12.685, 11.506, 15.095]]}}, "run_times": ["melt and quench on a learned NEP in LAMMPS, and an anneal on PET-MAD-S 1.6, 6 runs (100 atoms): 650 to 1,450 s each on 4 vCPUs (AMD EPYC, Intel Xeon).", "r²SCAN+rVV10 relaxation in VASP, 6 runs (100 atoms): 774 to 1,945 s each on 16 vCPUs (AMD EPYC, Intel Xeon).", "r²SCAN response to a field in VASP, with no result, 2 runs: 108 to 127 s each on 16 vCPUs (AMD EPYC).", "r²SCAN+rVV10 elastic constants in VASP, 6 runs (100 atoms): 774 to 2,147 s each on 16 vCPUs (AMD EPYC, Intel Xeon).", "HSE06 levels in VASP, 4 runs (100 atoms): 223 to 346 s each on 16 vCPUs (AMD EPYC).", "r²SCAN optical spectrum in VASP, 4 runs (100 atoms): 644 to 1,022 s each on 16 vCPUs (AMD EPYC, Intel Xeon).", "r²SCAN response to a field in VASP, 2 runs (100 atoms): 1,633 to 3,252 s each on 16 vCPUs (AMD EPYC, Intel Xeon).", "r²SCAN+rVV10 force constants in VASP, 2 runs (100 atoms): 645 to 669 s each on 16 vCPUs (AMD EPYC, Intel Xeon)."]}